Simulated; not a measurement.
{"formula": "Y6AgS5", "space_group": "C2/m", "property": "relaxed structure and formation energy", "method": {"name": "r²SCAN", "program": "dft", "known_error": "On compounds other than oxides and halides in our tests, it missed measured formation enthalpies by 0.06 eV per atom and volumes by 1.6% on average. Its competing phases and elements may have used any of our builds. Put on one zero, their energies agreed within 0.13 meV per atom in nine of ten, but about one magnetic run in fifty ended in another state."}, "notes": ["A learned potential took the relaxation's first steps, and DFT finished it. No distortion of lower symmetry was looked for, except any that an order of spins or orbitals brings, so the crystal may be unstable against one.", "The hull is built from a list of measured and predicted phases of these elements, in the same method. Most of those were relaxed by a learned potential and then loosely by DFT, which in a few left the potential's cell as it was.", "In our tests the cohesive energies of 22 transition metals missed by 0.4 eV per atom on average, and a compound carries its elements' errors in proportion.", "The states at the Fermi level are averaged over about 0.1 eV.", "A label such as Y1 counts that element's sites, in the structure's order.", "The formation energy is relative to fcc Ag, hcp Y (ferromagnetic in r²SCAN, unlike the real metal; the moments lower that metal by about 40 meV per Y atom) and orthorhombic S₈.", "Our list of phases has no other structure of this formula, so none was compared."], "values": {"formation_energy_eV_per_atom": -1.921, "energy_above_hull_meV_per_atom": 19, "cohesive_energy_eV_per_atom": 5.45, "band_gap_eV": 0.0, "states_at_fermi_level_per_eV_per_atom": 0.39, "unenhanced_sommerfeld_coefficient_mJ_per_K2_per_mol_of_atoms": 0.92, "density_g_per_cm3": 5.07, "volume_Å3_per_atom": 21.9, "magnetic_order": "none", "dimensions_of_bonding": 3, "is_polar": false, "nearest_neighbours_Å": {"Y–S": 2.73, "Ag–Y": 2.86}, "neighbours": {"Ag": "6 Y at 2.86 Å [octahedron]", "Y1": "5 S (1 at 2.73, 2 at 2.78 and 2 at 2.80 Å) and 1 Ag at 2.86 Å", "Y2": "5 S at 2.73 to 2.82 Å and 1 Ag at 2.86 Å", "S1": "6 Y (2 at 2.73 and 4 at 2.82 Å)", "S2": "6 Y (2 at 2.78 and 4 at 2.79 Å)", "S3": "6 Y (2 at 2.73, 2 at 2.80 and 2 at 2.81 Å)"}, "shortest_distances_of_other_pairs_Å": {"Y–Y": 3.88}, "lowest_mixture_of_other_formulas": [{"formula": "YS", "space_group": "Fm-3m", "share_of_atoms": 0.833, "formation_energy_eV_per_atom": -2.264, "structure_is_from": "the Materials Project"}, {"formula": "YAg", "space_group": "Pm-3m", "share_of_atoms": 0.167, "formation_energy_eV_per_atom": -0.323, "structure_is_from": "the Materials Project"}], "energy_above_that_mixture_meV_per_atom": 19}, "structure": {"cell": {"a": 6.859, "b": 11.872, "c": 6.845, "beta": 109.5}, "sites": [["Ag", "2a", 0, 0, 0], ["Y", "4i", 0.2566, 0, 0.745], ["Y", "8j", 0.2453, 0.3287, 0.7467], ["S", "2d", 0, 0.5, 0.5], ["S", "4g", 0, 0.3345, 0], ["S", "4h", 0, 0.1668, 0.5]], "relaxed_in": "r²SCAN", "before_relaxation": {"source": "a calculated one from the Alexandria database", "space_group": "C2/m", "cell": {"a": 6.867, "b": 11.917, "c": 6.856, "beta": 109.58}, "sites": [["Ag", "2a", 0, 0, 0], ["Y", "4i", 0.2598, 0, 0.7435], ["Y", "8j", 0.2426, 0.3265, 0.7442], ["S", "2d", 0, 0.5, 0.5], ["S", "4g", 0, 0.3342, 0], ["S", "4h", 0, 0.1647, 0.5]]}}, "notes_on_the_results": {"notes": ["Through its 5 S, each Y shares edges with 8 Y, and corners with 9 Y (Y–S–Y 92 to 180°). That count leaves out Ag.", "The relaxed crystal is itself among the listed phases, one from Alexandria.", "No lower state came from starting with parallel spins."]}, "run_times": {"relaxation_and_ground_state": ["The learned potential PET-MAD, first guess at the structure, which DFT may not use (12 atoms): 11 s on 4 vCPUs (AMD EPYC).", "r²SCAN single point, 2 runs (12 atoms): 15 s (5×5×5 k-mesh, light settings) and 25 s (36 k-points, spin-polarised) on 4 vCPUs (AMD EPYC).", "r²SCAN single point, 3 runs (12 atoms): from 7 s (5×5×5 k-mesh, spin-polarised, light settings) to 13 s (360 k-points) on 16 vCPUs (AMD EPYC), summing to 30 s.", "r²SCAN relaxation (12 atoms, 160 k-points, 5 steps): 17 s on 16 vCPUs (AMD EPYC).", "r²SCAN single point with band energies (12 atoms, 192 k-points, bands at 272 k-points): 18 s on 16 vCPUs (AMD EPYC).", "Together these used 21 vCPU-minutes."]}}